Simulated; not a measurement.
{"series": "Single impacts of Ar on TiN(111), with a full layer of O in the places of the next N, along the normal, aimed at a point 0.1 Å from the highest Ti atom", "what_changes": "the impact's energy", "about": "These values are gathered from the members' own records, and the series may have further members that aren't given here. A pair of members is compared in the methods that have both. The methods disagree on it if two put it in opposite orders, each by more than any stated margin, and it's otherwise too close to tell if one is within that margin. Signs are counted likewise. A percentage is null where the mean size is within the margin. Agreement between methods doesn't show that they're right.", "quantities": [{"quantity": "the share of its energy that the projectile takes away, in %", "methods_and_checks": ["Each value is from one trajectory of a neutral atom into a slab at rest, by Born–Oppenheimer dynamics in VASP in the functional that is named. It hasn't been checked against measurements. The periodic cells are small, which can change what leaves and the damage. Such cells were tested against much larger ones with Ar, on a learned potential. Where either cell lost an atom off its top, both lost as many in about 70%. The counts of broken bonds differed by 28% of their mean. Bonds are judged by distance."], "members": [{"member": "25 eV", "note": "In r²SCAN: The Ar is reflected, and keeps 2.11 eV (8.4% of its energy). Nothing else leaves within 590 fs. No bond is left broken or new. Its own record lists a doubt.", "r²SCAN": 8.4}, {"member": "50 eV", "note": "In r²SCAN: The Ar is reflected, and keeps 2.19 eV (4.4% of its energy). Nothing else leaves within 599 fs. No bond is left broken or new. Its own record lists a doubt.", "r²SCAN": 4.4}]}, {"quantity": "the projectile's greatest depth beneath the host's highest atom, in Å", "methods_and_checks": ["Each value is from one trajectory of a neutral atom into a slab at rest, by Born–Oppenheimer dynamics in VASP in the functional that is named. It hasn't been checked against measurements."], "members": [{"member": "25 eV", "note": "Its own record lists a doubt.", "r²SCAN": -1.38}, {"member": "50 eV", "note": "Its own record lists a doubt.", "r²SCAN": -1.11}]}, {"quantity": "the greatest kinetic energy of any of the slab's atoms, in eV", "methods_and_checks": ["Each value is from one trajectory of a neutral atom into a slab at rest, by Born–Oppenheimer dynamics in VASP in the functional that is named. It hasn't been checked against measurements."], "members": [{"member": "25 eV", "note": "Its own record lists a doubt.", "r²SCAN": 11.95}, {"member": "50 eV", "note": "Its own record lists a doubt.", "r²SCAN": 32.15}]}, {"quantity": "the potential energy at the step with the greatest force on the projectile, in eV", "methods_and_checks": ["Single points in VASP on structures from one r²SCAN trajectory for each member, counted from the slab at rest and the projectile far away. All the methods share those structures, and what an impact leaves is partly chance, so their agreement doesn't make a jump between members a trend. No such energy has been checked against a measurement."], "members": [{"member": "25 eV", "note": "Its own record lists a doubt.", "r²SCAN": 15.59, "r²SCAN+rVV10": 15.37, "PBEsol": 14.58, "RPBE": 16.38}, {"member": "50 eV", "note": "Its own record lists a doubt.", "r²SCAN": 30.48, "r²SCAN+rVV10": 30.26, "PBEsol": 29.03, "RPBE": 31.16}], "agreement": {"margin": 0.2, "all methods": {"on_each_member's_sign": {"agree": 2, "disagree": 0}, "on_each_pair's_order": {"agree": 1, "disagree": 0}}, "r²SCAN+rVV10 against r²SCAN": {"on_each_member's_sign": {"agree": 2, "disagree": 0}, "on_each_pair's_order": {"agree": 1, "disagree": 0}, "mean_difference": -0.22, "mean_absolute_difference_as_percent_of_the_mean_size": 1.0, "mean_absolute_difference_in_changes_between_members_as_percent_of_their_mean_size": 0.0}, "PBEsol against r²SCAN": {"on_each_member's_sign": {"agree": 2, "disagree": 0}, "on_each_pair's_order": {"agree": 1, "disagree": 0}, "mean_difference": -1.23, "mean_absolute_difference_as_percent_of_the_mean_size": 5.3, "mean_absolute_difference_in_changes_between_members_as_percent_of_their_mean_size": 3.0}, "RPBE against r²SCAN": {"on_each_member's_sign": {"agree": 2, "disagree": 0}, "on_each_pair's_order": {"agree": 1, "disagree": 0}, "mean_difference": 0.735, "mean_absolute_difference_as_percent_of_the_mean_size": 3.2, "mean_absolute_difference_in_changes_between_members_as_percent_of_their_mean_size": 0.7}}}]}